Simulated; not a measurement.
{"molecule": "W(CO)4(SMe2)", "what": "How tetracarbonyl(dimethyl sulfide)tungsten ionises, takes up an electron and breaks into ions, in the gas", "formula": "C6H6O4SW", "ligands": {"CO": "carbonyl", "SMe2": "dimethyl sulfide"}, "about": "Each species is calculated as one molecule in vacuum, in its lowest form found. Molecules are chosen to fill series, and some have never been made.", "series": ["The ions of M(CO)4(SMe2), in the gas", "The ions of W(CO)4L (L neutral), in the gas", "Ions by the loss of CO from M(CO)4(SMe2), in the gas", "Ions by the loss of CO from W(CO)4L (L neutral), in the gas", "Ions by the loss of SMe2 from M(CO)4(SMe2), in the gas", "Ions by the loss of L from W(CO)4L (L neutral), in the gas"], "method": {"program": "PySCF 2.15.1, with density fitting. Our own code converges most of its orbitals, by direct minimisation, moves the atoms, and does some of its sums in a faster order.", "structures": "Relaxed in ωB97X-D3(BJ) and def2-TZVP (def2-SVP on C and H past 12 atoms), with core potentials beyond Kr, and with diffuse s and p functions for an anion. Differences of its forces gave the harmonic vibrations. Hirshfeld's charges and spins rest on spherical, spin-restricted Hartree–Fock atoms in their ground configurations, with fractional fillings.", "search": "A neutral's shapes, conformers and spins were searched with the learned potential OrbMol-v2, and then with DFT. Each ion was relaxed in its likely spins, first in def2-SVP, from the neutral's structure, from forms that the potential proposed and, with up to 8 atoms, from stretched and bent ones. It's the lowest form that any start reached, even if its bonds changed. Other isomers weren't searched for, and may lie lower. DFT then also relaxed W(CO)4(SMe2)⁻ and W(CO)3(SMe2)⁻ from the potential's forms with an S–C bond of the dimethyl sulfide broken. No neutral had such a start, so an affinity to one of those forms includes the energy of its change of bonds. Whatever its spin, such a further form is given only if, with the shared terms, it's over 0.05 eV below the first in ωB97M-V, and below it in another functional too.", "energies": "Differences of single points on those structures, with all electrons and scalar relativity (X2C), in x2c-TZVPPall with diffuse s, p and d functions (on H, x2c-TZVPall with a diffuse s). Each electronic state is the lowest found in ωB97X-D3(BJ), and the other methods start from it. Open shells are unrestricted, and so is a singlet where that was found to lower it. The main method is ωB97M-V, whose VV10 term is added after convergence, and B2GP-PLYP is a double hybrid. Each species has the spin that is lowest in ωB97M-V, unless all three other functionals put another lower. PBE0, and r²SCAN more so, tend to spread a hole or an extra electron too widely, which makes such ions too stable. An anion counts only if it holds its electron, in ωB97M-V and at its own structure, since the energy of one that doesn't depends on the basis.", "shared_terms": "Every method's value includes the same spin–orbit shift, from two-component X2C with Boettger's screening, in a split-valence basis, with 30% exact and 70% non-collinear Slater exchange, whose spin part is scaled where a transition metal's spin would otherwise change. In tests that scaling itself lowered a state by up to 0.14 eV (2% of an ionisation energy), and which states had it isn't recorded. The shift can also miss much of a degenerate level's lowering, which matters most in small radicals of heavy metals. Adiabatic values and thresholds are for 0 K, with the same unscaled zero-point energies. Vertical ones have none. An affinity is positive where the anion lies below the neutral.", "neutrals_whose_search_was_refined_in_PBE0-D3(BJ)_in_dft": ["W(CO)4(SMe2)", "CO", "W(CO)4", "Me2S"]}, "checks_against_measurements": ["On 24 measured vertical ionisation energies of transition metals' compounds (d⁰ and d¹⁰ halides and oxides, metallocenes and two carbonyls), ωB97M-V is off by a mean of 0.22 eV (2.3%), which passes the limit of 5% that was set beforehand, as do its trends. It had no case like this one, so this counts as unchecked.", "On 23 measured adiabatic ionisation energies of transition metals' compounds (small oxides, carbonyls, Cp compounds and three monofluorides), ωB97M-V is off by a mean of 0.22 eV (2.9%), which passes the limit of 5% that was set beforehand, as do its trends. It had no case like this one, so this counts as unchecked.", "On 36 measured adiabatic electron affinities of transition metals' compounds (mostly oxides and carbonyls, with only two halides), ωB97M-V is off by a mean of 0.20 eV (9.8%), which passes the limit of 12% that was set beforehand, as do its trends. It had no case like this one, so this counts as unchecked.", "On 14 measured vertical detachment energies (two thirds of them of metal halides' closed-shell anions), ωB97M-V is off by a mean of 0.13 eV (2.7%), but that is too few to judge. It gave no value for 1 more. Its mean signed error is -2.0%, and its largest is 0.22 eV. Its differences between related molecules are 17% off, and 5 of the 5 that are clearly not zero have the right sign. The other methods' mean errors are PBE0-D3(BJ) 11.1% on 14, r²SCAN-D4 15.0% on 14, B2GP-PLYP-D3(BJ) 5.4% on 14, CCSD(T) 1.2% on 14.", "On 16 measured thresholds of dissociative ionisation (of halomethanes, three hydrides and three carbonyls), ωB97M-V is off by a mean of 0.25 eV (2.1%), which passes the limit of 3% that was set beforehand, as do its trends. It had no case like this one, so this counts as unchecked.", "Vertical affinities and the other thresholds have no check of their own."], "check_of_the_search": "120 of these molecules, of up to 25 atoms, were drawn at random and calculated again from other starts, with twice the search. Of 63 main-group ones, 59 kept their ionisation energies and adiabatic affinity within 0.05 eV (about 0.5% of an ionisation energy), and in 1 a value changed by over 0.2 eV or only one search found the ion. Of 57 with a transition metal, 54 kept their ionisation energies and adiabatic affinity within 0.05 eV (about 0.5% of an ionisation energy), and in none a value changed by over 0.2 eV or only one search found the ion.", "check_in_a_second_code": "Psi4 1.11 repeated ωB97M-V's single points for 56 small molecules drawn at random, from its own first guess and with no search for the electronic state. Of 99 adiabatic ionisation energies and affinities, 88 agree within 0.02 eV (about 0.2% of an ionisation energy, or 1% of an affinity), and 9 differ by over 0.1 eV. In 8 of those Psi4's total energies are the higher, as they would be if it stopped in a higher state. The median difference is 0.3 meV. ", "doubts": ["Some of these results are doubtful; see the notes after them."], "ionisation": {"vertical_ionisation_energy": {"eV": {"ωB97M-V": 7.24, "PBE0-D3(BJ)": 7.49, "r²SCAN-D4": 7.56, "B2GP-PLYP-D3(BJ)": 7.6}, "agreement": "They agree on its sign, and span 0.36 eV (5% of ωB97M-V's).", "of_which_eV": {"spin–orbit": -0.04}}, "adiabatic_ionisation_energy": {"eV": {"ωB97M-V": 6.94, "PBE0-D3(BJ)": 7.24, "r²SCAN-D4": 7.33, "B2GP-PLYP-D3(BJ)": 7.36}, "agreement": "They agree on its sign, and span 0.42 eV (6% of ωB97M-V's).", "of_which_eV": {"zero-point": -0.02, "spin–orbit": 0.01}}, "the_ion's_relaxation_from_the_neutral's_structure_in_ωB97M-V_eV": -0.32, "the_orbital_that_is_emptied_in_ωB97M-V": {"percent_on": {"W 5d": 60, "O 2p": 21, "C 2p": 14}, "rms_radius_Å": 1.9, "without_that_electron_it_is_a": "doublet"}}, "attachment": {"vertical_electron_affinity": {"eV": {"ωB97M-V": 1.14, "PBE0-D3(BJ)": 1.27, "r²SCAN-D4": 1.31, "B2GP-PLYP-D3(BJ)": 1.2}, "agreement": "They agree on its sign, and span 0.17 eV (15% of ωB97M-V's).", "of_which_eV": {"spin–orbit": 0.0}}, "adiabatic_electron_affinity": {"the_ion_is": "rearranged", "eV": {"ωB97M-V": 2.19, "PBE0-D3(BJ)": 2.06, "r²SCAN-D4": 2.2, "B2GP-PLYP-D3(BJ)": 2.04}, "agreement": "They agree on its sign, and span 0.16 eV (7% of ωB97M-V's).", "of_which_eV": {"zero-point": 0.13, "spin–orbit": -0.02}}, "anion's_vertical_detachment_energy": {"the_ion_is": "rearranged", "eV": {"ωB97M-V": 2.67, "PBE0-D3(BJ)": 2.78, "r²SCAN-D4": 2.77, "B2GP-PLYP-D3(BJ)": 2.7}, "agreement": "They agree on its sign, and span 0.11 eV (4% of ωB97M-V's).", "of_which_eV": {"spin–orbit": -0.01}}, "the_ion's_relaxation_from_the_neutral's_structure_in_ωB97M-V_eV": -0.93, "the_extra_electron's_orbital_in_the_relaxed_anion_in_ωB97M-V": {"percent_on": {"W 5d": 37, "C 2p": 22, "S 3p": 18, "O 2p": 14}, "rms_radius_Å": 2.2, "without_that_electron_it_is_a": "singlet"}, "notes": ["W(CO)4(SMe2)⁻ has 1 stretched or broken C–S bond (3.53 Å) and 1 new W–C contact at a bonding distance (2.30 Å).", "A spectrum is unlikely to show the adiabatic value, since that form is so unlike the neutral, and a barrier may lie between them.", "In ωB97M-V a doublet form of W(CO)4(SMe2)⁻ with its dimethyl sulfide whole lies 0.85 eV higher at 0 K, and gives an affinity of 1.34 eV."]}, "breaking": {"a_threshold_is": "The least energy that an electron has to bring, for two parts at rest in their lowest forms. An ion can appear later than that, since no barrier or rate of breaking is calculated, and attachment happens only at the molecule's resonances, which aren't calculated either. A negative threshold means that the step gives out energy. To break a bond into neutrals or an ion pair, an electron usually has to excite the molecule first, which can take several eV more than the energy given. Only the breaks that are listed were calculated, and another, such as one within a ligand or the loss of H2 or HX, may need less.", "breaks": [{"parts": [{"species": "W(CO)3(SMe2)", "name": "tricarbonyl(dimethyl sulfide)tungsten", "spins": {"W(CO)3(SMe2)": "singlet", "W(CO)3(SMe2)⁺": "doublet", "W(CO)3(SMe2)⁻": "doublet"}, "in_ωB97M-V_eV": {"adiabatic ionisation energy": 6.87, "adiabatic electron affinity, to W(CO)3(SMe2)⁻ (rearranged)": 2.87}, "notes": ["W(CO)3(SMe2)⁻ has 1 stretched or broken C–S bond (3.94 Å) and 1 new W–C contact at a bonding distance (2.20 Å).", "In ωB97M-V a doublet form of W(CO)3(SMe2)⁻ with its dimethyl sulfide whole lies 1.68 eV higher at 0 K, and gives an affinity of 1.20 eV."]}, {"species": "CO", "name": "carbon monoxide", "spins": {"CO": "singlet", "CO⁺": "doublet"}, "in_ωB97M-V_eV": {"adiabatic ionisation energy": 14.21}, "notes": ["No form of CO⁻ was found that holds its electron and lies less than 1 eV above CO, in ωB97X-D3(BJ) and without zero-point energy."]}], "thresholds": [{"bond dissociation energy at 0 K": "W(CO)4(SMe2) → W(CO)3(SMe2) + CO", "eV": {"ωB97M-V": 1.89, "PBE0-D3(BJ)": 2.11, "r²SCAN-D4": 2.17, "B2GP-PLYP-D3(BJ)": 2.06}, "agreement": "They agree on its sign, and span 0.28 eV (15% of ωB97M-V's).", "of_which_eV": {"zero-point": -0.09, "spin–orbit": -0.01}}, {"dissociative ionisation": "e⁻ + W(CO)4(SMe2) → W(CO)3(SMe2)⁺ + CO + 2 e⁻", "eV": {"ωB97M-V": 8.76, "PBE0-D3(BJ)": 9.27, "r²SCAN-D4": 9.44, "B2GP-PLYP-D3(BJ)": 9.37}, "agreement": "They agree on its sign, and span 0.68 eV (8% of ωB97M-V's).", "of_which_eV": {"zero-point": -0.11, "spin–orbit": -0.03}, "dissociation_energy_of_W(CO)4(SMe2)⁺_into_these_in_ωB97M-V_eV": 1.81}, {"dissociative ionisation": "e⁻ + W(CO)4(SMe2) → W(CO)3(SMe2) + CO⁺ + 2 e⁻", "eV": {"ωB97M-V": 16.1, "PBE0-D3(BJ)": 16.09, "r²SCAN-D4": 16.01, "B2GP-PLYP-D3(BJ)": 16.09}, "agreement": "They agree on its sign, and span 0.09 eV (1% of ωB97M-V's).", "of_which_eV": {"zero-point": -0.08, "spin–orbit": -0.01}, "dissociation_energy_of_W(CO)4(SMe2)⁺_into_these_in_ωB97M-V_eV": 9.16}, {"dissociative attachment": "e⁻ + W(CO)4(SMe2) → W(CO)3(SMe2)⁻ (rearranged) + CO", "eV": {"ωB97M-V": -0.98, "PBE0-D3(BJ)": -0.6, "r²SCAN-D4": -0.68, "B2GP-PLYP-D3(BJ)": -0.63}, "agreement": "They agree on its sign, and span 0.38 eV (39% of ωB97M-V's).", "of_which_eV": {"zero-point": -0.23, "spin–orbit": 0.05}, "dissociation_energy_of_W(CO)4(SMe2)⁻_into_these_in_ωB97M-V_eV": 1.21}, {"ion pair": "e⁻ + W(CO)4(SMe2) → W(CO)3(SMe2)⁻ (rearranged) + CO⁺ + e⁻", "eV": {"ωB97M-V": 13.23, "PBE0-D3(BJ)": 13.38, "r²SCAN-D4": 13.15, "B2GP-PLYP-D3(BJ)": 13.39}, "agreement": "They agree on its sign, and span 0.24 eV (2% of ωB97M-V's).", "of_which_eV": {"zero-point": -0.23, "spin–orbit": 0.05}}]}, {"parts": [{"species": "W(CO)4", "name": "tetracarbonyltungsten", "spins": {"W(CO)4": "singlet", "W(CO)4⁺": "doublet", "W(CO)4⁻": "doublet"}, "in_ωB97M-V_eV": {"adiabatic ionisation energy": 7.83, "adiabatic electron affinity": 1.85}}, {"species": "Me2S", "name": "dimethyl sulfide", "spins": {"Me2S": "singlet", "Me2S⁺": "doublet"}, "in_ωB97M-V_eV": {"adiabatic ionisation energy": 8.57}, "notes": ["No form of Me2S⁻ was found that holds its electron and lies less than 1 eV above Me2S, in ωB97X-D3(BJ) and without zero-point energy."]}], "thresholds": [{"bond dissociation energy at 0 K": "W(CO)4(SMe2) → W(CO)4 + Me2S", "eV": {"ωB97M-V": 1.68, "PBE0-D3(BJ)": 1.77, "r²SCAN-D4": 1.76, "B2GP-PLYP-D3(BJ)": 1.92}, "agreement": "They agree on its sign, and span 0.24 eV (14% of ωB97M-V's).", "of_which_eV": {"zero-point": -0.05, "spin–orbit": -0.01}}, {"dissociative ionisation": "e⁻ + W(CO)4(SMe2) → W(CO)4⁺ + Me2S + 2 e⁻", "eV": {"ωB97M-V": 9.51, "PBE0-D3(BJ)": 10.0, "r²SCAN-D4": 10.13, "B2GP-PLYP-D3(BJ)": 10.23}, "agreement": "They agree on its sign, and span 0.72 eV (8% of ωB97M-V's).", "of_which_eV": {"zero-point": -0.07, "spin–orbit": -0.04}, "dissociation_energy_of_W(CO)4(SMe2)⁺_into_these_in_ωB97M-V_eV": 2.57}, {"dissociative ionisation": "e⁻ + W(CO)4(SMe2) → W(CO)4 + Me2S⁺ + 2 e⁻", "eV": {"ωB97M-V": 10.24, "PBE0-D3(BJ)": 10.21, "r²SCAN-D4": 10.14, "B2GP-PLYP-D3(BJ)": 10.44}, "agreement": "They agree on its sign, and span 0.30 eV (3% of ωB97M-V's).", "of_which_eV": {"zero-point": -0.09, "spin–orbit": -0.01}, "dissociation_energy_of_W(CO)4(SMe2)⁺_into_these_in_ωB97M-V_eV": 3.3}, {"dissociative attachment": "e⁻ + W(CO)4(SMe2) → W(CO)4⁻ + Me2S", "eV": {"ωB97M-V": -0.18, "PBE0-D3(BJ)": -0.26, "r²SCAN-D4": -0.39, "B2GP-PLYP-D3(BJ)": -0.06}, "agreement": "They agree on its sign, and span 0.33 eV (183% of ωB97M-V's).", "of_which_eV": {"zero-point": -0.09, "spin–orbit": -0.03}, "dissociation_energy_of_W(CO)4(SMe2)⁻_into_these_in_ωB97M-V_eV": 2.01}, {"ion pair": "e⁻ + W(CO)4(SMe2) → W(CO)4⁻ + Me2S⁺ + e⁻", "eV": {"ωB97M-V": 8.39, "PBE0-D3(BJ)": 8.18, "r²SCAN-D4": 7.99, "B2GP-PLYP-D3(BJ)": 8.46}, "agreement": "They agree on its sign, and span 0.47 eV (6% of ωB97M-V's).", "of_which_eV": {"zero-point": -0.13, "spin–orbit": -0.03}}]}], "notes": ["In ωB97M-V the lowest dissociative ionisation here is e⁻ + W(CO)4(SMe2) → W(CO)3(SMe2)⁺ + CO + 2 e⁻, at 8.76 eV. It's the lowest in the other methods too.", "In ωB97M-V the lowest dissociative attachment here is e⁻ + W(CO)4(SMe2) → W(CO)3(SMe2)⁻ (rearranged) + CO, at -0.98 eV. It's the lowest in the other methods too.", "Of the thresholds given, the lowest whose ion keeps its own bonds is e⁻ + W(CO)4(SMe2) → W(CO)4⁻ + Me2S, at -0.18 eV."]}, "structures": [{"species": "W(CO)4(SMe2)", "spin": "singlet", "in_ωB97X-D3(BJ)": {"parts": [{"part": "W", "count": 1, "Hirshfeld_charge_e": 0.08}, {"part": "CO", "count": 1, "distances_Å": {"W–C": 1.931}, "Hirshfeld_charge_e": -0.15}, {"part": "CO", "count": 1, "distances_Å": {"W–C": 1.993}, "Hirshfeld_charge_e": -0.11}, {"part": "CO", "count": 2, "distances_Å": {"W–C": 2.045}, "Hirshfeld_charge_e": -0.05}, {"part": "SMe2", "count": 1, "distances_Å": {"W–S": 2.479}, "Hirshfeld_charge_e": 0.29}], "angles_degrees": {"C–W–C": [87, 88, 90, 173], "C–W–S": [93, 104, 166]}, "zero_point_energy_eV": 3.043, "atoms_Å": "W 0.000 0.000 0.000; C -1.149 1.519 -0.320; O -1.854 2.429 -0.463; C 0.586 0.030 -1.905; O 0.931 0.039 -3.004; C -1.565 -1.180 -0.580; O -2.477 -1.772 -0.950; C 1.492 1.340 0.398; O 2.284 2.153 0.571; C -2.092 -0.764 2.743; S -0.347 -0.515 2.400; C -0.029 0.936 3.408; H -2.239 -0.947 3.816; H -2.413 -1.646 2.173; H -2.669 0.111 2.414; H -0.650 1.775 3.066; H 1.031 1.193 3.284; H -0.230 0.708 4.464"}}, {"species": "W(CO)4(SMe2)⁺", "spin": "doublet", "⟨S²⟩_in_ωB97M-V": 0.76, "spins_relaxed": ["doublet", "quartet"], "starts_relaxed": {"by the learned potential": 48, "by DFT": 5}, "in_ωB97X-D3(BJ)": {"parts": [{"part": "W", "count": 1, "Hirshfeld_charge_e": 0.2, "Hirshfeld_spin": 0.62}, {"part": "CO", "count": 2, "distances_Å": {"W–C": 2.045}, "Hirshfeld_charge_e": 0.1, "Hirshfeld_spin": 0.17}, {"part": "CO", "count": 2, "distances_Å": {"W–C": 2.066}, "Hirshfeld_charge_e": 0.06, "Hirshfeld_spin": 0.01}, {"part": "SMe2", "count": 1, "distances_Å": {"W–S": 2.333}, "Hirshfeld_charge_e": 0.49, "Hirshfeld_spin": 0.02}], "angles_degrees": {"C–W–C": [90, 94, 179], "C–W–S": [90, 132, 135]}, "zero_point_energy_eV": 3.025, "atoms_Å": "W 0.000 0.000 0.000; C 1.144 1.184 -1.212; O 1.778 1.803 -1.922; C 1.719 -0.806 0.813; O 2.668 -1.240 1.261; C -1.709 0.829 -0.813; O -2.646 1.293 -1.256; C -0.057 1.375 1.503; O -0.122 2.104 2.371; C -2.556 -2.575 -0.789; S -0.929 -2.132 -0.190; C -0.224 -3.691 0.335; H -3.137 -3.017 0.031; H -3.044 -1.657 -1.141; H -2.453 -3.285 -1.620; H -0.178 -4.374 -0.524; H -0.843 -4.117 1.136; H 0.788 -3.492 0.708"}}, {"species": "W(CO)4(SMe2)⁻", "spin": "doublet", "⟨S²⟩_in_ωB97M-V": 0.76, "spins_relaxed": ["doublet", "quartet"], "starts_relaxed": {"by the learned potential": 24, "by DFT": 5}, "in_ωB97X-D3(BJ)": {"parts": [{"part": "W", "count": 1, "Hirshfeld_charge_e": 0.07, "Hirshfeld_spin": 0.38}, {"part": "CO", "count": 1, "distances_Å": {"W–C": 2.025}, "Hirshfeld_charge_e": -0.12, "Hirshfeld_spin": 0.12}, {"part": "CO", "count": 2, "distances_Å": {"W–C": 2.042}, "Hirshfeld_charge_e": -0.09, "Hirshfeld_spin": 0.01}, {"part": "CO", "count": 1, "distances_Å": {"W–C": 2.019}, "Hirshfeld_charge_e": -0.19, "Hirshfeld_spin": 0.26}, {"part": "SMe2", "count": 1, "distances_Å": {"W–S": 2.446}, "Hirshfeld_charge_e": -0.57, "Hirshfeld_spin": 0.23}], "angles_degrees": {"C–W–C": [84, 90, 91, 92, 93, 174], "C–W–S": [86, 92, 101, 174]}, "zero_point_energy_eV": 2.909, "atoms_Å": "W 0.000 0.000 0.000; C 1.746 -0.577 -0.848; O 2.750 -0.895 -1.326; C 0.610 -0.754 1.797; O 0.984 -1.168 2.804; C -0.677 -1.787 -0.652; O -0.950 -2.831 -1.086; C -0.555 0.936 -1.719; O -0.830 1.481 -2.698; C 1.317 1.839 0.405; S -1.966 0.820 1.202; C -2.933 1.880 0.096; H 0.655 2.546 0.938; H 1.692 2.348 -0.501; H 2.185 1.642 1.058; H -3.270 1.325 -0.793; H -2.340 2.746 -0.239; H -3.821 2.254 0.630"}}], "notes_on_the_results": {"doubts": ["ωB97M-V lies 0.52 eV outside the other functionals' range for e⁻ + W(CO)4(SMe2) → W(CO)3(SMe2)⁺ + CO + 2 e⁻ (and over 0.3 eV for 1 more threshold), so the main value is unsure. In smaller compounds of transition metals where it did so, CCSD(T) usually lay towards the others."]}, "run_times": ["ωB97X-D3(BJ) relaxations of a neutral species, with its vibrations, and its single points in four functionals and with spin–orbit coupling, and its ions at that structure, its Hartree–Fock orbitals and its dipole in small fields, in PySCF, 2 runs (16 to 18 atoms): 1,459 to 1,517 s each on 16 vCPUs (AMD EPYC).", "search over the ions' shapes, conformers and spins, with the learned potential OrbMol-v2, 4 runs (9 to 18 atoms): 38 to 174 s each on 4 vCPUs (AMD EPYC).", "ωB97X-D3(BJ) relaxations of a cation, with its vibrations, and its single points in four functionals and with spin–orbit coupling, in PySCF, 2 runs (16 to 18 atoms): 1,477 to 2,671 s each on 16 vCPUs (Intel Xeon).", "ωB97X-D3(BJ) relaxations of an anion, with its vibrations, and its single points in four functionals and with spin–orbit coupling, in PySCF, 2 runs (16 to 18 atoms): 2,182 to 2,786 s each on 16 vCPUs (AMD EPYC, Intel Xeon).", "ωB97X-D3(BJ) relaxations of an anion, with its vibrations, and its single points in four functionals and with spin–orbit coupling, in PySCF, 4 runs (9 to 18 atoms): 2,426 to 4,202 s each on 8 vCPUs (AMD EPYC, Intel Xeon).", "search over shapes, conformers and spins, with the learned potential OrbMol-v2 (16 atoms): 91 s on 4 vCPUs (AMD EPYC).", "ωB97X-D3(BJ) relaxations of a neutral species, with its vibrations, and its single points in four functionals and with spin–orbit coupling, and its ions at that structure, its Hartree–Fock orbitals and its dipole in small fields, in PySCF, 2 runs (2 to 9 atoms): 21 to 157 s each on 4 vCPUs (AMD EPYC).", "ωB97X-D3(BJ) relaxations of a cation, with its vibrations, and its single points in four functionals and with spin–orbit coupling, in PySCF, 2 runs (2 to 9 atoms): 26 to 149 s each on 4 vCPUs (AMD EPYC).", "ωB97X-D3(BJ) relaxations of an anion, in PySCF, 2 runs (2 to 9 atoms): 14 to 109 s each on 4 vCPUs (AMD EPYC).", "ωB97X-D3(BJ) relaxations of a neutral species, with its vibrations, and its single points in four functionals and with spin–orbit coupling, and its ions at that structure, its Hartree–Fock orbitals and its dipole in small fields, in PySCF (9 atoms): 1,508 s on 8 vCPUs (AMD EPYC).", "ωB97X-D3(BJ) relaxations of a cation, with its vibrations, and its single points in four functionals and with spin–orbit coupling, in PySCF (9 atoms): 2,378 s on 8 vCPUs (AMD EPYC)."]}